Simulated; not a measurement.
{"formula": "MnFe2F6", "space_group": "P4_2/mnm", "property": "infrared spectrum", "method": {"name": "r²SCAN+U (U = 1.7 eV on Mn and 2.5 eV on Fe), from the harmonic vibrations at Γ and the Born charges, with those charges from Berry phases, and with the electronic permittivity in HSE06", "program": "dft", "known_error": "In our tests of r²SCAN on 200 measured infrared and Raman lines of 41 crystals, half of the frequencies were within 1.6% and nine in ten within 7%, soft ones worst, but no intensity was compared with a measurement; none of those tests was on a magnet."}, "notes": ["In our tests HSE06's electronic permittivity was 5% below the measured one in MnO, and 7 to 25% below PBEsol+U's in four oxides.", "By symmetry, the optical modes are 4A1g + 2B1g + 4B2g + 6Eg, seen in Raman spectra alone; 4A2u + 8Eu, seen in infrared spectra alone; and A1u + 2A2g + 5B1u + B2u, seen in neither.", "Only a few kinds of bond are examined in naming a mode's motion, so it may also stretch others.", "The lines are at their harmonic, transverse frequencies. Stability away from Γ wasn't calculated. Intensities are areas, averaged over directions and for a mole of the formula as it's written. A relative one has the largest as 100, and is null where symmetry forbids the line. Brackets give the direction of the field that is absorbed. Only the main shares of the kinetic energy are given.", "The remaining notes are on the crystal's structure and ground state.", "In our tests on five chlorides and bromides, the gap in r²SCAN with a U was up to 1.5 eV too narrow. We have tested no fluoride, whose gap may be several eV too narrow.", "r²SCAN+U can choose the wrong magnetic order, or give one to a crystal that really has none."], "values": {"infrared_active_lines": 12, "strongest_line_cm-1": 397, "its_intensity_km_per_mol": 1051, "total_intensity_km_per_mol": 2205, "highest_polar_longitudinal_frequency_cm-1": 526, "lines": [{"frequency_cm-1": 59, "symmetry": "B1g", "relative_intensity": null, "raman_active": true, "kinetic_energy": "F 100%"}, {"frequency_cm-1": 89, "symmetry": "Eu (⊥ c)", "relative_intensity": 0, "raman_active": false, "kinetic_energy": "Mn 56%, Fe 23%, F 21%"}, {"frequency_cm-1": 98, "symmetry": "Eg", "relative_intensity": null, "raman_active": true, "kinetic_energy": "Fe 69%, F 31%"}, {"frequency_cm-1": 116, "symmetry": "A2g", "relative_intensity": null, "raman_active": false, "kinetic_energy": "F 100%"}, {"frequency_cm-1": 120, "symmetry": "A1u", "relative_intensity": null, "raman_active": false, "kinetic_energy": "F 100%"}, {"frequency_cm-1": 130, "symmetry": "B1u", "relative_intensity": null, "raman_active": false, "kinetic_energy": "Fe 51%, Mn 28%, F 21%"}, {"frequency_cm-1": 132, "symmetry": "Eu (⊥ c)", "relative_intensity": 8, "raman_active": false, "kinetic_energy": "F 87%"}, {"frequency_cm-1": 157, "symmetry": "Eg", "relative_intensity": null, "raman_active": true, "kinetic_energy": "F 82%, Fe 18%"}, {"frequency_cm-1": 165, "symmetry": "Eu (⊥ c)", "relative_intensity": 30, "raman_active": false, "kinetic_energy": "F 78%, Fe 16%"}, {"frequency_cm-1": 187, "symmetry": "B2u", "relative_intensity": null, "raman_active": false, "kinetic_energy": "F 100%"}, {"frequency_cm-1": 188, "symmetry": "B1g", "relative_intensity": null, "raman_active": true, "kinetic_energy": "F 100%"}, {"frequency_cm-1": 196, "symmetry": "B1u", "relative_intensity": null, "raman_active": false, "kinetic_energy": "Mn 44%, F 32%, Fe 23%"}, {"frequency_cm-1": 201, "symmetry": "B2g", "relative_intensity": null, "raman_active": true, "kinetic_energy": "Fe 64%, F 36%"}, {"frequency_cm-1": 204, "symmetry": "Eu (⊥ c)", "relative_intensity": 0, "raman_active": false, "kinetic_energy": "Mn 46%, Fe 30%, F 24%"}, {"frequency_cm-1": 208, "symmetry": "Eg", "relative_intensity": null, "raman_active": true, "kinetic_energy": "Fe 76%, F 24%"}, {"frequency_cm-1": 214, "symmetry": "A2g", "relative_intensity": null, "raman_active": false, "kinetic_energy": "F 100%"}, {"frequency_cm-1": 231, "symmetry": "A2u (∥ c)", "relative_intensity": 2, "raman_active": false, "kinetic_energy": "Mn 67%, Fe 22%"}, {"frequency_cm-1": 250, "symmetry": "Eg", "relative_intensity": null, "raman_active": true, "kinetic_energy": "F 99%"}, {"frequency_cm-1": 250, "symmetry": "A1g", "relative_intensity": null, "raman_active": true, "kinetic_energy": "Fe 91%"}, {"frequency_cm-1": 264, "symmetry": "Eu (⊥ c)", "relative_intensity": 0, "raman_active": false, "kinetic_energy": "Fe 64%, Mn 31%"}, {"frequency_cm-1": 283, "symmetry": "Eu (⊥ c)", "relative_intensity": 0, "raman_active": false, "kinetic_energy": "F 87%", "motion": "stretches Mn–F and Fe–F"}, {"frequency_cm-1": 295, "symmetry": "A2u (∥ c)", "relative_intensity": 62, "raman_active": false, "kinetic_energy": "F 64%, Fe 26%", "motion": "stretches Fe–F and Mn–F"}, {"frequency_cm-1": 297, "symmetry": "Eg", "relative_intensity": null, "raman_active": true, "kinetic_energy": "F 87%", "motion": "stretches Fe–F"}, {"frequency_cm-1": 329, "symmetry": "A1g", "relative_intensity": null, "raman_active": true, "kinetic_energy": "F 93%", "motion": "stretches Fe–F"}, {"frequency_cm-1": 340, "symmetry": "A2u (∥ c)", "relative_intensity": 7, "raman_active": false, "kinetic_energy": "F 85%", "motion": "stretches Fe–F"}, {"frequency_cm-1": 340, "symmetry": "B1u", "relative_intensity": null, "raman_active": false, "kinetic_energy": "F 83%", "motion": "stretches Fe–F"}, {"frequency_cm-1": 346, "symmetry": "A1g", "relative_intensity": null, "raman_active": true, "kinetic_energy": "F 100%", "motion": "stretches Fe–F"}, {"frequency_cm-1": 357, "symmetry": "B1u", "relative_intensity": null, "raman_active": false, "kinetic_energy": "F 93%", "motion": "stretches Fe–F"}, {"frequency_cm-1": 365, "symmetry": "B2g", "relative_intensity": null, "raman_active": true, "kinetic_energy": "F 93%", "motion": "stretches Mn–F"}, {"frequency_cm-1": 386, "symmetry": "Eu (⊥ c)", "relative_intensity": 0, "raman_active": false, "kinetic_energy": "F 77%", "motion": "stretches Fe–F and Mn–F"}, {"frequency_cm-1": 388, "symmetry": "Eg", "relative_intensity": null, "raman_active": true, "kinetic_energy": "F 76%, Fe 24%", "motion": "stretches Fe–F"}, {"frequency_cm-1": 397, "symmetry": "Eu (⊥ c)", "relative_intensity": 100, "raman_active": false, "kinetic_energy": "F 79%", "motion": "stretches Fe–F"}, {"frequency_cm-1": 444, "symmetry": "B2g", "relative_intensity": null, "raman_active": true, "kinetic_energy": "F 71%, Fe 29%", "motion": "stretches Fe–F"}, {"frequency_cm-1": 449, "symmetry": "B1u", "relative_intensity": null, "raman_active": false, "kinetic_energy": "F 71%, Mn 17%", "motion": "stretches Fe–F and Mn–F"}, {"frequency_cm-1": 466, "symmetry": "A2u (∥ c)", "relative_intensity": 0, "raman_active": false, "kinetic_energy": "F 99%", "motion": "stretches Fe–F"}, {"frequency_cm-1": 468, "symmetry": "A1g", "relative_intensity": null, "raman_active": true, "kinetic_energy": "F 99%", "motion": "stretches Fe–F and Mn–F"}, {"frequency_cm-1": 494, "symmetry": "B2g", "relative_intensity": null, "raman_active": true, "kinetic_energy": "F 100%", "motion": "stretches Fe–F"}]}, "structure": {"cell": {"a": 4.768, "c": 9.95}, "sites": [["Mn", "2a", 0, 0, 0], ["Fe", "4e", 0, 0, 0.3334], ["F", "4f", 0.3071, 0.3071, 0], ["F", "8j", 0.2986, 0.2986, 0.3322]], "relaxed_in": "r²SCAN+U (U = 1.7 eV on Mn and 2.5 eV on Fe)", "starting_structure": "a calculated one from the Alexandria database"}, "ground_state": {"method": "r²SCAN+U", "program": "dft", "energy_above_hull_meV_per_atom": 2, "magnetic_order": "antiferromagnetic"}, "notes_on_the_results": {"notes": ["The Born charges, as means over directions and each element's atoms, are 2.37 for Mn, 2.28 for Fe and −1.16 for F. A line's dipole needn't follow from the mean Born charges, since their principal values run from −1.60 to −0.69 for F."]}, "run_times": {"this_property": ["r²SCAN+U finite-difference Γ-point phonons with their ground state (18 atoms, 64 k-points, spin-polarised): 5.1 min on 16 vCPUs (AMD EPYC).", "r²SCAN+U single point with Berry-phase polarisation, 6 runs (18 atoms, 108 k-points, spin-polarised): 25 to 53 s each on 4 vCPUs (Intel Xeon), summing to 4.3 min.", "r²SCAN+U single point with Berry-phase polarisation, 7 runs (18 atoms, 108 k-points, spin-polarised): 16 to 86 s each on 16 vCPUs, summing to 4.3 min.", "HSE06 single point (18 atoms, 18 k-points, spin-polarised): 1.7 min on 16 vCPUs (AMD EPYC).", "HSE06 DFPT permittivity and Born charges with their ground state (18 atoms, 18 k-points, further k-points of its own for the field's response, spin-polarised): 6.7 min on 16 vCPUs (AMD EPYC).", "Together these used 5.0 vCPU-hours."]}}